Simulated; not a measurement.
{"title": "InCl₃(g) → InCl₂* + Cl*, at two bonded surface atoms (bare Si and bare Si) on otherwise H-covered Si(110)", "sort": "dissociative adsorption", "process": "epitaxy on Si from the vapour, or its doping, pretreatment or contamination", "equation": "InCl₃(g) → InCl₂* + Cl*", "surface": "H-covered Si(110): unreconstructed. Each dangling bond bears H, except at the reacting site. The site is two bonded surface atoms (Si and Si), which are bare. What it costs to uncover a site isn't counted. In the equation, * marks a group on the surface.", "molecules": ["indium trichloride"], "series": [{"series": "dissociative adsorption, as the reaction changes (crystal: Si; face: (110); cover of the other sites: H; at two bonded surface atoms (bare Si and bare Si))", "what_changes": "the reaction", "here": "InCl₃(g) → InCl₂* + Cl*"}, {"series": "dissociative adsorption, as the face changes (reaction: InCl₃(g) → InCl₂* + Cl*; crystal: Si; cover of the other sites: H)", "what_changes": "the face", "here": "(110), at two bonded surface atoms (bare Si and bare Si)"}, {"series": "dissociative adsorption, as the crystal changes (reaction: InCl₃(g) → InCl₂* + Cl*; face: (110); cover of the other sites: H; site: two bonded surface atoms)", "what_changes": "the crystal", "here": "Si, at two bonded surface atoms (bare Si and bare Si)"}], "method": {"slab": "The slab has 5 atomic layers, and was built at the bulk's r²SCAN+rVV10 lattice constants. Its lowest layer is held, as is the underside's ending of H. The top's reconstruction and cover were chosen, and weren't tested against others. For this record DFT relaxed all but the 24 held atoms of the slab's 82 (Si₆₀H₂₂), in a periodic cell of 11.53 by 10.87 Å at 90° (1.25 nm²) that is 27.5 Å high.", "dft": "Plane-wave PAW DFT in our DFT code, with a cutoff of 510 eV (around which the plane waves fade out), a 2×2 mesh of k-points shifted from Γ by 0.5 and 0.5 of a step, Gaussian smearing of 0.02 eV and a dipole correction. Each gas is one molecule in a box, at the same cutoff. Structures were converged on r²SCAN+rVV10's own forces, to 0.03 eV/Å unless a doubt says otherwise, by our optimiser, in which a learned potential only chooses the next point. Each energy is then a single point with a search for lower electronic states, magnetic ones included. The values in HSE06-D3(BJ), rev-vdW-DF2 and RPBE are such single points on r²SCAN+rVV10's structures, and not those methods' own minima or saddles. RPBE has no dispersion term, so can put a state that dispersion binds, as it does a large adsorbed molecule, far too high.", "search": "Paths were searched with the potential PET-MAD (PET-MAD-S 1.6, learned from r²SCAN without spin), with D3(BJ) added. From 2 choices of reacting atoms it relaxed 80 poses with the bonds half made, tried to climb from 4 of them to saddles, and drove the bonds from 10 other starts, and found 5 paths, repeats included. One of the lowest paths was then tried in DFT. A lower path, or another reaction altogether, may exist. Any barrier between the gas and the path's start wasn't searched for in DFT.", "clusters": "A value “on a cluster” is the slab's in HSE06-D3(BJ), plus the named method's less HSE06-D3(BJ)'s on H12Cl3InSi6, which is cut from each structure around the reacting atoms, with H on its 10 cut bonds. A gas is its own cluster. Those runs are our DFT code's, all-electron and scalar-relativistic, with the functionals in x2c-TZVPPall with added diffuse functions, and with no counterpoise correction. CCSD(T) is on restricted Hartree–Fock orbitals, with a frozen core and frozen natural orbitals, in x2c-TZVPPall, and MP2 adds the step to x2c-QZVPPall with diffuse functions, without extrapolating. Whatever the cluster leaves out, such as most of a molecule's binding by dispersion, stays the hybrid's. As a test of the cut, the change from r²SCAN+rVV10 to HSE06-D3(BJ) in the reaction energy differs by 0.08 eV between cluster and slab, or 2% of that value.", "zero_point_terms": "They are harmonic, from the vibrations of 12 atoms at and around the reacting bonds, with all the others held. Each is for r²SCAN+rVV10's own states, and needn't suit a method whose value is between others."}, "known_errors": ["This sort of step missed our check against measurements. Against 3 measured activation energies of hydrides' and HCl's sticking on Si(001) and Ge(001), with zero-point terms added and the lowest of our mechanisms for each, r²SCAN+rVV10 was off by 0.33 eV on average (98% of their mean size), and too low in each. On the same structures the error was 0.26 eV (77%) in HSE06-D3(BJ), 0.21 eV (62%) in rev-vdW-DF2, 0.19 eV (57%) in RPBE. An apparent activation energy of sticking is only a rough measure of the saddle's energy from the gas.", "In 94 random steps of this kind, a second search with two to four times the tries found a path more than 0.1 eV lower, or one with no barrier, in 6, where barriers averaged 1.0 eV. Six slower ones hadn't ended, and neither search can find a mechanism that wasn't among its routes.", "On our structures, mostly of non-metals, VASP's single points repeated 133 of r²SCAN+rVV10's barriers to 0.008 eV on average (1% of their mean size), and 159 reaction energies to 0.012 eV (1%). A finer k-mesh moved such values by under 0.01 eV on average (under 1%), and by 0.17 eV at most.", "Energies are electronic ones, extrapolated to no smearing, with no zero-point, thermal or entropy terms and no spin–orbit coupling. They hold for this slab and coverage, and the slab's size wasn't varied for this case."], "reacting_bonds": {"site_and_mechanism": "InCl₂ goes to a surface Si atom and Cl to the other", "bonds_to_form": ["In83–Si2", "Cl84–Si5"], "bonds_to_break": ["In83–Cl84"]}, "outcome": "No barrier was found along this path. DFT followed it downhill to the reacted state. It starts 0.37 eV below the reactants apart, with the gas's nearest atom 3.9 Å from one of the surface's.", "values": [{"quantity": "barrier from the path's start to its end", "definition": "No saddle was found, in r²SCAN+rVV10. The other methods didn't test that.", "eV": {"r²SCAN+rVV10": 0.0}}, {"quantity": "reaction energy", "definition": "The energy of the path's end less that of the reactants apart. It's negative where the step releases energy. The product is the minimum in which this path ends, and may not be the lowest.", "eV": {"r²SCAN+rVV10": -3.09, "CCSD(T) on a cluster": -3.17, "HSE06-D3(BJ)": -3.27, "rev-vdW-DF2": -2.88, "RPBE": -2.02, "ωB97M-V on a cluster": -3.21}, "agreement": "The slab's 3 methods with dispersion agree on the sign, and span 0.39 eV, or 13% of r²SCAN+rVV10's value. RPBE, without dispersion, has the same sign as r²SCAN+rVV10.", "zero_point_term_to_add_eV": {"r²SCAN+rVV10": 0.05}}], "states": {"about": "All of these are r²SCAN+rVV10's, unless a key names another method. An atom's number is its place in the cell, and a bonded neighbour is any atom within about 1.3 times the sum of the covalent radii, which at a saddle can be a mere contact. Energies count from the surface before the step, with any arriving gas far away. Stiff vibrations are the harmonic ones above 1300 cm⁻¹, of the atoms around the reacting bonds alone. Bader's charges are left out where their basins were doubtful, and on a slab with covalent bonds between like atoms, where their signs can mislead. Löwdin's are on another scale, and are too positive by the electrons that their orbitals miss, as their mean shows. A slab's gap and edges are those of the whole thin slab at its k-points, surface states and underside included, so they aren't the material's own. Those points omit Γ, so they can overstate even the slab's gap, and serve only to compare states. Where a molecule has no bound empty level, its LUMO is a state of its box. The dipole is the whole cell's, and is positive where its positive end is on top.", "in_order": [{"state": "the surface before the step", "is": "a minimum", "stiff_vibrations_per_cm": [2136, 2160], "bonded_neighbours_Å": {"Si2": "Si5 2.28, Si4 2.37, Si14 2.41", "Si5": "Si2 2.28, Si17 2.32, Si3 2.34"}, "loewdin_charges_e": {"Si2": -0.14, "Si5": 0.22, "mean of all atoms": 0.04}, "gap_eV": {"r²SCAN+rVV10": 1.0, "HSE06-D3(BJ)": 1.41}, "band_edges_from_the_vacuum_eV": {"r²SCAN+rVV10": {"highest_filled": -5.14, "lowest_empty": -4.15}, "HSE06-D3(BJ)": {"highest_filled": -5.35, "lowest_empty": -3.94}}, "dipole_e_Å": -0.07}, {"state": "the arriving gas", "is": "a molecule of InCl₃", "lengths_Å": {"In83–Cl84": 2.3}, "bonded_neighbours_Å": {"In83": "Cl86 2.30, Cl85 2.30, Cl84 2.30", "Cl84": "In83 2.30"}, "loewdin_charges_e": {"In83": 1.04, "Cl84": -0.29, "mean of all atoms": 0.04}, "homo_lumo_gap_eV": {"r²SCAN+rVV10": 4.79, "HSE06-D3(BJ)": 5.73}}, {"state": "the path's start", "is": "no minimum, but the point from which DFT's free relaxation began, as the potential's search placed it", "energy_eV": -0.37, "lengths_Å": {"In83–Si2": 4.14, "Cl84–Si5": 4.79, "In83–Cl84": 2.31}}, {"state": "the path's end", "is": "a minimum", "energy_eV": -3.09, "lengths_Å": {"In83–Si2": 2.56, "Cl84–Si5": 2.1, "In83–Cl84": 3.78}, "stiff_vibrations_per_cm": [2162, 2167], "bonded_neighbours_Å": {"Si2": "Si5 2.33, Si14 2.34, Si4 2.35, In83 2.56", "Si5": "Cl84 2.10, Si2 2.33, Si3 2.34, Si17 2.35", "In83": "Cl86 2.33, Cl85 2.35, Si2 2.56", "Cl84": "Si5 2.10"}, "loewdin_charges_e": {"Si2": -0.09, "Si5": 0.37, "In83": 0.71, "Cl84": -0.23, "mean of all atoms": 0.04}, "gap_eV": {"r²SCAN+rVV10": 2.04, "HSE06-D3(BJ)": 2.47}, "dipole_e_Å": -0.71}]}, "structures": {"about": "Positions in Å of the reacting groups and the atoms that hold them, with the vacuum along +z. The slab is periodic in its plane, so two bonded atoms may be printed a cell apart. The minima and saddles are r²SCAN+rVV10's.", "the path's start": "Si2 3.76 1.18 15.28; Si3 7.64 1.34 14.85; Si4 1.94 2.68 14.90; Si5 5.57 2.35 14.51; Si14 3.89 0.07 13.11; Si17 5.73 4.10 12.97; In83 3.97 0.95 19.41; Cl84 5.68 2.50 19.30; Cl85 1.77 1.67 19.48; Cl86 4.46 -1.18 20.13", "the path's end": "Si2 3.83 1.36 14.82; Si3 7.70 1.34 14.87; Si4 1.91 2.72 14.87; Si5 5.77 2.66 14.83; Si14 3.84 -0.05 12.95; Si17 5.77 4.10 12.97; In83 3.86 0.42 17.20; Cl84 5.68 3.69 16.65; Cl85 1.94 0.79 18.51; Cl86 5.57 -0.43 18.54"}, "run_times": ["relaxations with the learned potential PET-MAD and D3(BJ) (82 atoms): 29 s on 8 vCPUs (AMD EPYC).", "search for the step's paths with the learned potential PET-MAD and D3(BJ) (86 atoms): 889 s on 16 vCPUs (AMD EPYC).", "r²SCAN+rVV10 relaxation in our DFT code, with the learned potential PET-MAD choosing the steps, 2 runs (82 to 86 atoms): 39 to 142 s each on 16 vCPUs (AMD EPYC).", "r²SCAN+rVV10 single point in our DFT code, with a search for lower electronic states, 4 runs (82 to 86 atoms): 81 to 127 s each on 16 vCPUs (AMD EPYC, Intel Xeon).", "r²SCAN+rVV10 relaxation of a molecule in our DFT code, with the learned potential PET-MAD choosing the steps (4 atoms): 26 s on 8 vCPUs (AMD EPYC).", "r²SCAN+rVV10 single point of a molecule in our DFT code, with a search for lower electronic states (4 atoms): 24 s on 8 vCPUs (AMD EPYC).", "r²SCAN+rVV10 search for saddles and their ends in our DFT code, with the learned potential PET-MAD choosing the steps (86 atoms): 184 s on 16 vCPUs (AMD EPYC).", "rev-vdW-DF2 single point of a molecule in our DFT code, with a search for lower electronic states (4 atoms): 22 s on 8 vCPUs (AMD EPYC).", "RPBE single point of a molecule in our DFT code, with a search for lower electronic states (4 atoms): 12 s on 8 vCPUs (AMD EPYC).", "HSE06-D3(BJ) single point of a molecule in our DFT code, with a search for lower electronic states (4 atoms): 26 s on 8 vCPUs (AMD EPYC).", "rev-vdW-DF2 single point in our DFT code, with a search for lower electronic states, 2 runs (82 to 86 atoms): 45 to 64 s each on 16 vCPUs (AMD EPYC).", "RPBE single point in our DFT code, with a search for lower electronic states, 2 runs (82 to 86 atoms): 38 to 49 s each on 16 vCPUs (AMD EPYC).", "HSE06-D3(BJ) single point in our DFT code, with a search for lower electronic states, 2 runs (82 to 86 atoms): 13 to 14 s each on one H200.", "r²SCAN+rVV10 force constants by finite differences in our DFT code, 2 runs (82 to 86 atoms): 237 to 742 s each on 16 vCPUs (AMD EPYC).", "r²SCAN+rVV10 force constants by finite differences in our DFT code (4 atoms): 139 s on 8 vCPUs (Intel Xeon).", "single points of a molecule or a capped cluster in HSE06-D3(BJ), ωB97M-V, r²SCAN+rVV10, in a triple-zeta basis, in our DFT code, 3 runs (4 to 22 atoms): 8 to 63 s each on 8 vCPUs (AMD EPYC, Intel Xeon).", "CCSD(T) of a molecule or a capped cluster in a triple-zeta basis, with MP2 in a quadruple-zeta one, in our DFT code (18 atoms): 57 s on 16 vCPUs (AMD EPYC).", "CCSD(T) of a molecule or a capped cluster in a triple-zeta basis, with MP2 in a quadruple-zeta one, in our DFT code (4 atoms): 21 s on 8 vCPUs (AMD EPYC).", "CCSD(T) of a molecule or a capped cluster in a triple-zeta basis, with MP2 in a quadruple-zeta one, in our DFT code (22 atoms): 148 s on 32 vCPUs (Intel Xeon)."]}